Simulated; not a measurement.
{"formula": "BeCl2", "space_group": "Ibam", "property": "relaxed structure and ground state", "method": {"name": "PBE+D3", "program": "dft", "in_general": "The crystal is relaxed with density functional theory in a plane-wave PAW code, using PBE+D3, with spin. That is PBE, a GGA functional, with the D3(BJ) correction for dispersion forces. DFT starts from a learned potential's guess (PET-MAD or PET-OMat) where that lies near the starting structure, and from the starting structure too where the guess goes far. A few collinear magnetic orders are tried wherever a moment survives, and the relaxation keeps the starting symmetry unless such an order lowers it. All this is at 0 K, for perfectly ordered crystals, without zero-point energy, spin–orbit coupling or a Hubbard U."}, "structure": {"cell": {"a": 5.214, "b": 9.841, "c": 5.195}, "sites": [["Be", "4a", 0, 0, 0.25], ["Cl", "8j", 0.2107, 0.112, 0]], "relaxed_in": "PBE+D3", "starting_structure": "a measured one from the Crystallography Open Database", "before_relaxation": {"space_group": "Ibam", "cell": {"a": 5.285, "b": 9.807, "c": 5.227}, "sites": [["Be", "4a", 0, 0, 0.25], ["Cl", "8j", 0.207, 0.1117, 0]]}}, "values": {"volume_Å3_per_atom": 22.21, "density_g_per_cm3": 1.99, "formation_energy_eV_per_atom": -1.492, "band_gap_eV": 6.52, "least_direct_gap_eV": 6.8, "magnetic_order": "none"}, "measured": ["Measured at an unlisted temperature: a = 5.285 Å, b = 9.807 Å and c = 5.227 Å (Zhurnal Neorganicheskoi Khimii 45, 1619, 2000; COD 1526848). The relaxed volume is 1.6% smaller. In the measured cell, the relaxed fractional coordinates put every atom within 0.02 Å of its measured place."], "notes_on_the_results": {"notes": ["Relaxed BeCl₂: space group Ibam, 6 atoms in the primitive cell, 22.21 Å³ per atom, 1.99 g/cm³", "Neighbours: Be has 4 Cl at 2.03 Å [BeCl₄ tetrahedron, angles 100 to 114°]. Cl has 2 Be at 2.03 Å (80° apart). The shortest Be–Be distance is 2.60 Å.", "The strongest bonds, judged by their lengths, form chains, and the shortest contact between those is Cl–Cl at 3.74 Å.", "Formation energy: −1.492 eV per atom, from hcp Be (space group P6_3/mmc) and Cl₂ molecules.", "Magnetism: no moments survive from a start with parallel spins.", "Band gap (PBE+D3): 6.52 eV, indirect, from a point near k = (0.53, 0, 0) to Γ. The least direct gap is 6.80 eV, at Γ. Here k is in the reciprocal axes of the conventional cell."]}, "run_times": {"this_calculation": ["PBE+D3 single point (6 atoms, 72 k-points, spin-polarised): 4 s on 4 vCPUs (AMD EPYC).", "PBE+D3 relaxation, 2 runs (6 atoms): 7 s (300 k-points, 2 steps) and 11 s (72 k-points, 8 steps) on 4 vCPUs (AMD EPYC).", "PBE+D3 single point with band energies, 2 runs (6 atoms, 72 k-points): 4 s (bands at 11 k-points) and 7 s (bands at 96 k-points) on 4 vCPUs (AMD EPYC).", "s-dftd3, D3 dispersion energies at several volumes (6 atoms): 1 s on 4 vCPUs (AMD EPYC).", "Together these used 2.3 vCPU-minutes."]}}